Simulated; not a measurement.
{"formula": "FeIrCl6", "space_group": "P-31c", "property": "Mössbauer parameters", "of": {"nucleus": "193Ir"}, "method": {"name": "r²SCAN+rVV10", "program": "dft", "known_error": "These runs use the DFT code's usual PAW data, as the ground state did."}, "notes": ["The hyperfine field rests on the calculated magnetic order, leaves out its orbital and dipolar parts, which can be as large, and isn't given as a value. It has hardly been tested at this nucleus, and may be several times off.", "Spin–orbit coupling is left out, which can move the gradients at and beside Ir. In our tests it moved some heavy elements' by next to nothing, and Bi's in Bi₂Se₃ by over half.", "The gradients are those of the magnetic state, whose order, uneven filling of the orbitals or slight distortion can give a site a gradient or an asymmetry that the structure's symmetry forbids.", "The remaining notes are on the crystal's structure and ground state.", "In our tests on five chlorides and bromides, the gap in r²SCAN with a U was up to 1.5 eV too narrow.", "With spin–orbit coupling a gap in r²SCAN+U+rVV10 is usually too narrow, so it needn't be nearer the real one than the gap without.", "r²SCAN+U+rVV10 can choose the wrong magnetic order, or give one to a crystal that really has none."], "structure": {"cell": {"a": 6.015, "c": 11.417}, "sites": [["Fe", "2a", 0, 0, 0.25], ["Ir", "2c", "1/3", "2/3", 0.25], ["Cl", "12i", 0.0201, 0.3398, 0.1325]], "relaxed_in": "r²SCAN+U+rVV10 (U = 2.5 eV on Fe)", "starting_structure": "a calculated one, made by putting other elements into a structure from the Materials Project or the Crystallography Open Database and relaxing it with the learned potential PET-OMat"}, "values": {"sites": {"Ir": {"isomer_shift_mm_per_s": -1.81, "quadrupole_splitting_mm_per_s": 0.05, "Vzz_1e21_V_per_m2": 0.36, "asymmetry": 0, "Vzz_axis": "along c", "contact_hyperfine_field_T": null}}}, "ground_state": {"method": "r²SCAN+U+rVV10", "program": "dft", "energy_above_hull_meV_per_atom": 0, "magnetic_order": "antiferromagnetic"}, "notes_on_the_results": {"notes": ["The parameters are for atoms at rest. Velocities are for the γ ray of 73 keV. They are calculated without the U, on the structure and in the magnetic order that r²SCAN+U+rVV10 gave. The splitting has the sign of eQVzz, for the ground level's tabulated quadrupole moment Q of +751 mb (Stone, IAEA, INDC(NDS)-0833, 2021).", "At Ir the calculation gives a contact hyperfine field of size 1.0 T.", "By Löwdin's projections in the DFT code, Ir's d orbitals hold 7.63 electrons, and dxy + dx²−y² − (dxz + dyz)/2 − dz² is +0.01, with z along the axis of Vzz. These counts move charge from anions to cations, so they compare only between sites with like neighbours, and to about 0.03 electron. A positive imbalance makes Vzz more positive, but uneven p orbitals, which aren't counted, often outweigh it.", "The isomer shift is against Ir metal, from the density at the nucleus by a straight line that is fitted to the measured shifts of 7 sites. So few sites make the known error itself unsure, and five of them are complex ions, which we calculated in salts of our own choice."]}, "run_times": {"this_property": ["r²SCAN+rVV10 single point with electric field gradients (16 atoms, 144 k-points, spin-polarised): 2.1 min on 4 vCPUs (Intel Xeon).", "r²SCAN+rVV10 single point (16 atoms, 32 k-points, spin-polarised): 22 s on 4 vCPUs (Intel Xeon).", "r²SCAN+rVV10 single point (16 atoms, 144 k-points, spin-polarised): 10 s on 16 vCPUs (AMD EPYC).", "r²SCAN+rVV10 single point (16 atoms, 144 k-points, spin-polarised): 30 s on 16 vCPUs (AMD EPYC).", "Together these used 21 vCPU-minutes."]}}